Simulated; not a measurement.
{"material": "amorphous Fe₈₈P₁₂", "nominal_atomic_percent": {"Fe": 88.0, "P": 12.0}, "how_its_cells_were_made": "The learned potential PET-OMat-S 1.0 cooled 4 melts of about 100 atoms (starting temperature 1600 to 1700 K) at 18 K/ps, with its pressure corrected to DFT's, to 45% of their starting temperature, and then to 300 K in a few ps. VASP, in r²SCAN at one k-point, with collinear spin from a ferromagnetic start, then relaxed each glass's atoms and volume at 0 K. So fast a quench leaves more disorder than a real glass has, and the composition may really crystallise or unmix.", "cell": "Number 4 of 4. One cell's values scatter about the glass's.", "atoms_in_the_cell": {"Fe": 88, "P": 12}, "structure": {"method": "A learned potential's quench, relaxed in r²SCAN by VASP.", "cubic_cell_side_angstrom": 10.633, "positions_angstrom": {"Fe": [[1.06, 2.26, 3.58], [7.68, 4.84, 6.38], [9.4, 0.78, 3.48], [3.72, 2.97, 5.34], [9.15, 10.44, 6.01], [8.08, 3.93, 10.6], [6.7, 8.52, 1.02], [4.93, 6.69, 10.42], [10.1, 1.54, 7.63], [0.97, 6.45, 1.09], [5.71, 2.14, 1.43], [0.38, 7.28, 9.31], [6.38, 3.38, 4.93], [6.62, 6.87, 6.88], [5.69, 6.36, 2.03], [6.72, 0.06, 10.53], [4.54, 9.18, 10.0], [6.91, 0.08, 2.69], [1.2, 3.8, 1.33], [3.1, 8.28, 6.28], [9.4, 3.92, 7.93], [7.57, 0.16, 7.96], [1.9, 5.95, 5.46], [10.24, 2.66, 10.39], [9.63, 3.01, 2.42], [9.22, 2.89, 5.22], [6.41, 5.9, 4.38], [9.53, 7.67, 1.22], [4.83, 10.38, 1.71], [2.29, 5.33, 9.79], [0.39, 7.65, 6.57], [4.49, 5.31, 5.62], [4.49, 9.77, 4.59], [8.66, 8.63, 9.82], [0.37, 9.25, 10.62], [0.89, 3.6, 6.01], [4.14, 1.08, 10.44], [10.17, 9.44, 8.13], [9.44, 0.33, 9.86], [3.64, 3.49, 0.46], [2.67, 4.23, 3.55], [4.49, 6.61, 8.01], [1.14, 10.05, 6.48], [9.53, 5.25, 1.69], [1.25, 3.25, 8.8], [3.43, 10.58, 7.42], [5.06, 1.48, 3.83], [8.89, 9.99, 1.31], [1.96, 8.51, 4.3], [3.9, 8.2, 1.84], [7.54, 2.47, 7.06], [2.6, 7.72, 10.46], [5.29, 9.09, 7.37], [0.29, 0.92, 1.36], [4.92, 4.09, 3.03], [8.54, 7.3, 5.37], [8.93, 6.51, 8.1], [2.04, 9.03, 8.55], [6.8, 5.19, 8.75], [2.45, 10.21, 0.59], [6.54, 7.86, 9.15], [2.66, 0.68, 4.88], [7.63, 6.31, 0.21], [7.24, 4.39, 2.27], [7.23, 0.96, 5.04], [5.26, 1.28, 6.43], [5.45, 3.8, 7.21], [6.89, 9.32, 5.53], [10.33, 6.99, 3.62], [2.91, 4.45, 7.31], [8.63, 4.92, 4.05], [5.76, 4.48, 0.49], [1.31, 0.59, 9.08], [3.73, 2.39, 8.42], [6.07, 8.37, 3.41], [8.2, 1.68, 1.03], [7.93, 6.85, 2.75], [10.28, 5.12, 10.04], [3.98, 6.76, 3.83], [0.35, 4.64, 3.69], [10.0, 5.44, 5.87], [3.38, 5.68, 1.52], [2.04, 1.78, 6.94], [0.44, 9.34, 2.47], [6.07, 2.55, 9.45], [0.65, 5.37, 7.8], [3.14, 1.85, 2.33], [8.53, 9.08, 3.5]], "P": [[4.52, 4.55, 9.19], [8.07, 8.6, 7.42], [8.34, 2.12, 9.19], [5.31, 0.42, 8.62], [5.15, 7.67, 5.5], [0.29, 1.27, 5.43], [2.25, 6.86, 7.87], [2.76, 10.15, 2.88], [7.51, 2.31, 3.22], [1.87, 6.48, 3.14], [1.99, 1.96, 0.15], [10.44, 9.03, 4.73]]}}, "density": {"method": "The volume that VASP's r²SCAN gave after the learned potential's quench.", "known_error": "Against 31 measured amorphous metals it was 3% high on average, and its root-mean-square error in a change was 9%.", "g_per_cm3": 7.3}}